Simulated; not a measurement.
{"formula": "NiGe", "space_group": "P6_3/mmc", "property": "optical response and colour of a metal", "method": {"name": "r²SCAN", "program": "dft", "known_error": "In our tests on 21 metals, its reflectance near 633 nm missed the measured one by 4 percentage points in the median, but by 19 to 28 in copper, TiN and AuAl₂, and in an earlier test by 38 in VN."}, "notes": ["The spectrum is that of independent particles, without local fields or spin–orbit coupling. The free electrons' damping isn't calculated, but taken as 0.1 eV. The transitions between bands are smeared by 0.1 eV, and their lifetimes, which would smooth peaks and dips, are left out.", "A reflectance is a flat surface's at normal incidence, and the colour is that of its mirror reflection in daylight. They and ε are means over polarisations. The film is free-standing and has that mean ε, and the sunlight is AM1.5G. The sphere is far smaller than the wavelength, and a value for a range is a mean over photon energy. The dip is the lowest clear local minimum from 390 to 750 nm, and its place is only rough.", "The lowest plasmon is taken as the first energy at which ε₁ rises through zero with an ε₂ under 2, or under 5 if that zero is sharp. The strongest peak of energy loss can lie far higher. Over 8 eV ε₁ often grazes zero, so the plasmon can be many eV wide, and another zero could have counted. Its energy hasn't been tested against measurement."], "values": {"unscreened_plasma_energy_of_free_electrons_eV": 7.39, "least_unscreened_plasma_energy_over_polarisations_eV": 5.82, "polarisation_of_plasmon_and_onset": "across c", "lowest_plasmon_eV": 18.62, "interband_onset_eV": null, "reflectance_percent": {"450 nm": 52, "550 nm": 59, "633 nm": 55, "650 nm": 56}, "permittivity_at_633_nm": {"ε1": -1.7, "ε2": 15}, "dip_in_reflectance": {"wavelength_nm": 630, "reflectance_percent": 55}, "interband_ε2": {"0.5 eV": 22, "0.75 eV": 23, "1 eV": 26, "1.25 eV": 16, "1.5 eV": 11, "2 eV": 15, "3 eV": 9.8, "5 eV": 11}, "plasmonic_quality_−ε1/ε2_at_633_nm": 0.11, "colour_CIELAB": {"L*": 81, "a*": -6, "b*": 5, "C*": 8}, "sunlight_absorbed_by_an_opaque_piece_percent": 34, "daylight_through_a_10_nm_film_percent": 27, "width_of_hyperbolic_range_eV": 0.2, "absorption_of_a_small_sphere_in_water_um2_per_um3": {"400 to 700 nm": 18, "700 to 1350 nm": 5.9}, "mean_interband_ε2_from_800_to_2500_nm": 20}, "structure": {"cell": {"a": 3.609, "c": 4.879}, "sites": [["Ni", "2a", 0, 0, 0], ["Ge", "2c", "1/3", "2/3", 0.25]], "relaxed_in": "r²SCAN", "starting_structure": "a calculated one from the Alexandria database"}, "ground_state": {"method": "r²SCAN", "program": "dft", "energy_above_hull_meV_per_atom": 28, "magnetic_order": "none"}, "notes_on_the_results": {"notes": ["The free electrons' plasma energy is 7.39 eV (8.1 across c and 5.8 along c). The plasmon is given for light polarised across c, where the crystal conducts best. That polarisation's ε₁ first rises through zero at 3.13 eV, but with an ε₂ of 7.8 that is too damped to count as a plasmon. The lowest zero that is sharp, or has little loss, is the plasmon at 18.62 eV. By axis, the lowest plasmons are: none under 8 eV (a zero at 3.13 eV is too damped) across c and 1.35 eV along c.", "Up to 8 eV, the mean ε₂ of the transitions between bands has local peaks of 27 at 0.9 eV, 17 at 2.2 eV and 18 at 3.8 eV. For light polarised across c, the ε₂ of the transitions between bands is already over 1 at 0.3 eV, the lowest energy that is looked at, so no onset is given. A clear window, in which it stays under 1 just above the plasmon, is looked for only where the plasmon lies under 5 eV.", "At 633 nm, by axis, ε is −8.4 + 17i across c and 12 + 12i along c. Depending on the polarisation, it reflects 63% across c and 41% along c, a contrast of 22 points.", "Between 0.5 and 5 eV, a small sphere of it in water absorbs with its most prominent peak at 3.00 eV, where its cross-section for each volume is 32 μm² per μm³ and ε is −2.0 + 8.0i for the polarisation that absorbs most. By 5 eV that cross-section has risen further, to 52. The sphere's plasmon needs ε₁ near −3.5 and a small ε₂.", "From 1.52 eV to 1.72 eV the crystal is hyperbolic: ε₁ is negative for one polarisation and positive for another, and in both larger in size than ε₂. The loss matters least at 1.67 eV, where ε is −17 + 14i across c and 8.7 + 7.6i along c. Its lower end is set by the positive ε₁, and just beyond it ε is 5.4 + 5.5i along c. Its upper end is set by the negative ε₁, and just beyond it ε is −14 + 14i across c.", "The remaining notes are on the crystal's structure and ground state.", "The crystal lies 28 meV per atom above another structure of this formula, a measured one (COD 9008935) in space group Pnma."]}, "run_times": {"this_property": ["r²SCAN single point with independent-particle optics (4 atoms, 1,296 k-points, 28 empty bands): 3.6 min on 4 vCPUs (AMD EPYC)."]}}